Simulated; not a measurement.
{"material": "amorphous SiO₂/largely crystalline HfO₂ with an oxide layer of 50% Nb and 50% Tm", "family": "dipole layers between amorphous silica and largely crystalline hafnia", "design": {"dopant": "Tm", "codopant": "Nb", "share": 50}, "added_cations_1e14_per_cm2": {"Nb": 3.63, "Tm": 3.63}, "method": "Learned potentials made this structure. NEP89 quenched the two films, and PET-MAD relaxed them, and then, with every mass set to 25 u, melted the middle of the stack at 5000 K, held it at 3200 K for 4.5 ps, cooled it to 1400 K in 9 ps and then to 100 K, and relaxed it. r²SCAN in our DFT code at 500 eV (PAW, Γ point, dipole correction) then relaxed it for up to 12 steps, towards 0.12 eV/Å. Atoms tagged 0 stayed where the potentials put them, and those tagged 2 moved as one body. The undoped stacks' and crystalline oxides' values were calculated beforehand in our DFT code, with the same PAW files. A threshold shift is the vacuum step of a blank, which is the same stack with a layer of HfO₂, less this stack's. The learned potential is poor for open 4f shells, so it melted Lu in place of Tm, and only the DFT relaxation tells the two apart. There Tm is trivalent, with its 4f electrons held in the core, so their levels are left out of the gap.", "check_against_measurements": "This method missed its check: for six elements, differences between mean shifts were 0.32 V off, where 0.25 was allowed and predicting no change gives 0.44. That supports a large change's direction, and not its size. The other quantities are unchecked. No measured shift was compared for Nb. No measured shift was compared for Tm.", "limits": "There is no silicon channel, gate metal or fixed charge, and the layer was put at the interface by hand. The potentials have no explicit long-range electrostatics. PET-MAD's energies favour large dipoles more than r²SCAN's do, so it probably exaggerates differences between layers. The slab's free faces can set its gap. The melt's height is fixed by an assumed volume for each oxide, which the added thickness mostly repeats.", "note": "This is one small glass. Its step scatters from glass to glass by 0.6 to 1.2 V, depending on the layer, so only the mean of many is a prediction. A state's shares are as our DFT code divides it among the atoms, and another division would give other shares.", "caution": "Some of these results are doubtful; see the notes after them.", "zero_of_the_shifts": "The blank only adds HfO₂ to HfO₂, which should shift nothing, yet its vacuum step lies 0.26 ± 0.05 V from that of the stack with no layer, for an unknown cause. So the zero of these shifts is unsure by about that much, and those from the blank were mostly more negative than the measured ones. This layer's mean shift is negative from the blank and positive from the stack with no layer, so the calculation doesn't show which way it moves a threshold.", "threshold_shift_of_all_cells_V": {"mean": -0.153, "standard_error": 0.073, "cells": 128, "mean_from_the_stack_with_no_layer": 0.112}, "r2SCAN": {"vacuum_step_hafnia_less_silica_eV": -1.661, "slab_gap_eV": 3.261, "highest_filled_state_shares": {"O": 0.94, "Si": 0.0, "Hf": 0.05, "Nb": 0.0, "Tm": 0.0}, "lowest_empty_state_shares": {"O": 0.35, "Si": 0.01, "Hf": 0.06, "Nb": 0.58, "Tm": 0.01}, "threshold_shift_V": 0.432, "largest_force_left_eV_per_angstrom": 0.748, "dopants": {"Nb": {"effective_coordination_number": 4.46, "oxygen_bond_angstrom": 1.921, "share_of_its_oxygens_on_Si": 0.26, "share_of_its_oxygens_on_Hf": 0.58}, "Tm": {"effective_coordination_number": 5.15, "oxygen_bond_angstrom": 2.216, "share_of_its_oxygens_on_Si": 0.58, "share_of_its_oxygens_on_Hf": 0.21}}, "Si_O_Si_bridges": 42, "oxygens_on_one_Si": 12, "O_O_bonds": 0}, "structure_from_the_learned_potentials": {"cell_angstrom": [10.5, 10.5, 30.0], "elements": "O Si O O Si Si O O O O O Si O Si O Si O O Si O O O O Si Si O Si O Si O Si O O O Si Si O O Si O O O Si O Si O Si Si Si O O O Si Si O O O Si O O O O O O O Si O O O O O O O O O Hf Hf O O O O O O O O Hf O O O O O O O Hf O O O O O O Hf Hf O O O O Hf O Hf Hf O O O Hf Hf O O O O Hf O O O Hf O Hf O O O Hf Hf Hf O Hf O Hf O Hf Hf Hf Hf O O Hf O Nb Tm O O O Nb O O O O Nb O O Tm O O Nb O O O O Tm Tm", "tags": "100000110010011000101101101111001010101110010001001100001110001000001010212211122222122112221212211112211111122111121221112122222222221111221111111111111111111111111111", "positions_angstrom": [[8.287, 9.48, 9.904], [5.124, 1.172, 6.493], [5.323, 3.706, 8.831], [8.865, 1.651, 6.196], [7.66, 2.62, 6.714], [10.136, 1.412, 7.166], [9.106, 1.827, 10.575], [3.902, 0.585, 10.605], [8.237, 4.099, 6.462], [4.528, 6.225, 8.837], [1.108, 8.855, 13.27], [8.641, 9.618, 8.323], [7.549, 8.554, 5.471], [1.446, 2.234, 12.185], [5.087, 1.543, 12.909], [0.167, 6.698, 8.857], [8.772, 8.165, 7.621], [3.753, 8.69, 9.298], [3.015, 10.067, 9.692], [9.89, 0.076, 8.044], [10.134, 4.246, 10.34], [6.054, 9.966, 11.476], [0.75, 8.021, 8.06], [9.125, 5.726, 14.172], [1.296, 9.937, 12.099], [2.434, 0.303, 8.356], [7.102, 8.899, 10.868], [7.69, 8.104, 12.154], [5.28, 2.885, 13.798], [3.268, 4.5, 10.257], [5.025, 7.752, 8.881], [9.002, 6.321, 5.652], [6.134, 1.904, 10.571], [10.246, 2.674, 8.194], [9.34, 1.202, 12.071], [6.013, 2.256, 9.028], [10.217, 10.278, 11.83], [3.163, 4.462, 7.433], [10.28, 2.732, 9.859], [2.443, 3.34, 12.715], [8.207, 0.552, 12.958], [3.552, 1.296, 6.112], [1.809, 5.321, 7.131], [2.037, 0.766, 12.632], [9.44, 5.14, 6.68], [1.423, 5.681, 8.684], [2.34, 0.419, 6.747], [9.389, 5.479, 11.073], [8.935, 7.883, 6.012], [7.305, 10.165, 7.598], [1.866, 9.489, 10.676], [7.53, 5.905, 14.141], [4.047, 4.688, 8.825], [1.264, 8.144, 6.511], [5.156, 1.198, 8.131], [0.493, 4.634, 6.411], [6.222, 7.866, 9.97], [5.266, 0.858, 11.447], [10.407, 2.23, 12.803], [9.471, 5.82, 8.158], [0.996, 1.225, 6.341], [10.416, 8.448, 5.608], [9.731, 5.458, 12.663], [2.024, 6.709, 6.265], [6.22, 2.295, 6.002], [6.49, 9.203, 6.55], [7.465, 2.416, 8.319], [5.609, 8.139, 7.405], [10.148, 6.825, 10.389], [2.268, 9.375, 6.224], [5.064, 4.242, 12.922], [5.518, 10.246, 5.815], [4.423, 5.054, 24.479], [10.378, 10.059, 18.557], [6.908, 10.303, 22.711], [8.382, 3.304, 24.098], [6.424, 8.534, 19.006], [2.587, 10.308, 18.783], [6.772, 3.084, 14.556], [1.658, 3.3, 22.713], [4.425, 8.552, 24.476], [6.905, 3.305, 22.716], [9.63, 3.312, 22.511], [4.426, 1.553, 24.476], [9.578, 10.034, 15.319], [5.793, 5.054, 23.006], [4.383, 10.306, 22.519], [5.577, 5.072, 20.915], [0.013, 3.747, 18.642], [1.658, 6.8, 22.715], [1.983, 1.548, 24.526], [9.678, 1.556, 24.465], [3.059, 1.692, 20.676], [0.544, 5.051, 22.998], [0.241, 1.537, 20.874], [7.237, 8.555, 24.527], [1.982, 5.048, 24.528], [7.801, 4.2, 17.401], [10.44, 8.6, 20.729], [6.277, 1.788, 17.093], [9.718, 3.27, 20.435], [0.547, 8.55, 22.995], [4.379, 6.806, 22.52], [2.993, 5.114, 20.438], [5.524, 8.442, 20.818], [8.381, 4.85, 20.399], [6.612, 1.338, 19.117], [3.083, 3.486, 18.553], [10.131, 3.391, 16.665], [0.548, 1.55, 22.995], [7.238, 1.553, 24.526], [5.821, 3.335, 19.044], [5.682, 8.171, 17.074], [3.823, 10.414, 20.349], [4.145, 3.288, 20.366], [1.983, 8.552, 24.526], [5.578, 1.528, 20.839], [6.907, 6.803, 22.716], [1.66, 10.301, 22.71], [1.66, 5.043, 18.822], [2.85, 8.437, 20.445], [1.471, 4.55, 16.744], [9.676, 5.056, 24.472], [6.802, 5.112, 19.252], [9.678, 8.552, 24.467], [8.384, 6.802, 24.099], [4.378, 3.309, 22.521], [9.63, 6.804, 22.51], [7.236, 5.053, 24.529], [3.128, 3.299, 24.105], [8.384, 10.302, 24.096], [5.795, 1.553, 23.004], [9.633, 10.304, 22.51], [3.13, 10.3, 24.102], [7.929, 7.104, 19.287], [1.513, 8.699, 18.699], [9.277, 1.611, 17.097], [4.045, 6.828, 20.489], [3.13, 6.8, 24.105], [5.796, 8.554, 23.004], [9.529, 10.487, 20.337], [5.4, 6.609, 18.962], [0.393, 5.047, 20.828], [9.62, 6.684, 20.344], [2.14, 6.015, 13.091], [0.059, 0.199, 16.643], [1.502, 7.324, 14.6], [7.811, 5.398, 10.89], [1.26, 9.053, 16.686], [9.859, 7.142, 14.595], [4.46, 6.778, 16.963], [5.287, 10.295, 18.903], [0.434, 6.753, 18.839], [7.765, 9.989, 19.446], [8.363, 1.856, 20.004], [3.366, 5.079, 12.103], [5.198, 4.999, 16.757], [4.43, 2.887, 15.201], [2.844, 2.974, 16.557], [2.957, 6.834, 18.259], [9.58, 4.512, 15.168], [6.403, 3.448, 16.368], [1.1, 1.834, 16.192], [3.466, 7.102, 15.507], [4.518, 6.482, 11.862], [1.187, 2.208, 10.54], [6.548, 6.116, 12.316], [9.186, 9.09, 13.432]]}, "structure_after_r2SCAN": {"cell_angstrom": [10.5, 10.5, 30.0], "elements": "O Si O O Si Si O O O O O Si O Si O Si O O Si O O O O Si Si O Si O Si O Si O O O Si Si O O Si O O O Si O Si O Si Si Si O O O Si Si O O O Si O O O O O O O Si O O O O O O O O O Hf Hf O O O O O O O O Hf O O O O O O O Hf O O O O O O Hf Hf O O O O Hf O Hf Hf O O O Hf Hf O O O O Hf O O O Hf O Hf O O O Hf Hf Hf O Hf O Hf O Hf Hf Hf Hf O O Hf O Nb Tm O O O Nb O O O O Nb O O Tm O O Nb O O O O Tm Tm", "tags": "100000110010011000101101101111001010101110010001001100001110001000001010212211122222122112221212211112211111122111121221112122222222221111221111111111111111111111111111", "positions_angstrom": [[8.259, 9.474, 9.898], [5.124, 1.172, 6.493], [5.323, 3.706, 8.831], [8.865, 1.651, 6.196], [7.66, 2.62, 6.714], [10.136, 1.412, 7.166], [9.143, 1.818, 10.552], [3.854, 0.605, 10.554], [8.237, 4.099, 6.462], [4.528, 6.225, 8.837], [1.012, 8.652, 13.153], [8.641, 9.618, 8.323], [7.549, 8.554, 5.471], [1.424, 2.16, 12.297], [4.982, 1.544, 12.803], [0.167, 6.698, 8.857], [8.772, 8.165, 7.621], [3.753, 8.69, 9.298], [2.99, 10.05, 9.678], [9.89, 0.076, 8.044], [10.131, 4.255, 10.301], [5.959, 9.9, 11.415], [0.75, 8.021, 8.06], [8.843, 5.703, 13.944], [1.273, 9.828, 12.091], [2.434, 0.303, 8.356], [7.078, 8.894, 10.849], [7.615, 8.012, 12.092], [5.455, 2.973, 13.352], [3.16, 4.44, 10.178], [5.025, 7.752, 8.881], [9.002, 6.321, 5.652], [6.16, 1.85, 10.554], [10.246, 2.674, 8.194], [9.31, 1.132, 12.025], [6.013, 2.256, 9.028], [10.227, 10.241, 11.766], [3.163, 4.462, 7.433], [10.316, 2.734, 9.868], [2.399, 3.259, 12.986], [8.127, 0.406, 12.772], [3.552, 1.296, 6.112], [1.809, 5.321, 7.131], [2.0, 0.661, 12.68], [9.44, 5.14, 6.68], [1.423, 5.681, 8.684], [2.34, 0.419, 6.747], [9.276, 5.487, 10.882], [8.935, 7.883, 6.012], [7.305, 10.165, 7.598], [1.867, 9.44, 10.663], [7.225, 5.783, 13.949], [4.047, 4.688, 8.825], [1.264, 8.144, 6.511], [5.156, 1.198, 8.131], [0.493, 4.634, 6.411], [6.207, 7.804, 9.99], [5.226, 0.815, 11.377], [10.362, 2.126, 12.853], [9.471, 5.82, 8.158], [0.996, 1.225, 6.341], [10.416, 8.448, 5.608], [9.472, 5.486, 12.485], [2.024, 6.709, 6.265], [6.22, 2.295, 6.002], [6.49, 9.203, 6.55], [7.465, 2.416, 8.319], [5.609, 8.139, 7.405], [10.102, 6.852, 10.356], [2.268, 9.375, 6.224], [5.003, 4.239, 12.44], [5.518, 10.246, 5.815], [4.521, 5.247, 23.694], [10.671, 10.149, 17.948], [7.006, 10.496, 21.926], [8.48, 3.496, 23.313], [6.581, 8.776, 18.216], [2.825, 10.374, 17.962], [7.042, 3.052, 13.676], [1.756, 3.493, 21.927], [4.523, 8.745, 23.69], [7.003, 3.497, 21.93], [9.728, 3.505, 21.726], [4.524, 1.746, 23.691], [9.785, 10.192, 14.942], [5.891, 5.247, 22.221], [4.481, 10.498, 21.734], [5.683, 5.296, 20.118], [0.383, 3.77, 18.048], [1.756, 6.993, 21.93], [2.081, 1.741, 23.741], [9.776, 1.748, 23.679], [3.182, 1.914, 19.678], [0.642, 5.243, 22.212], [0.357, 1.742, 20.114], [7.335, 8.747, 23.742], [2.08, 5.241, 23.742], [8.265, 4.25, 17.035], [10.6, 8.755, 20.02], [6.911, 2.168, 16.286], [9.762, 3.473, 19.689], [0.645, 8.742, 22.21], [4.477, 6.998, 21.735], [3.101, 5.272, 19.726], [5.668, 8.706, 20.013], [8.494, 5.083, 19.671], [6.813, 1.57, 18.309], [3.309, 3.95, 17.526], [10.158, 3.441, 16.231], [0.646, 1.742, 22.209], [7.336, 1.745, 23.74], [5.979, 3.481, 18.349], [5.797, 8.361, 16.25], [4.039, 10.639, 19.526], [4.284, 3.5, 19.517], [2.081, 8.744, 23.741], [5.675, 1.656, 20.049], [7.005, 6.996, 21.931], [1.758, 10.494, 21.924], [1.796, 5.25, 18.131], [3.014, 8.634, 19.794], [1.28, 4.945, 15.918], [9.774, 5.248, 23.686], [6.947, 5.3, 18.416], [9.776, 8.744, 23.682], [8.482, 6.994, 23.314], [4.476, 3.501, 21.736], [9.728, 6.997, 21.725], [7.334, 5.246, 23.744], [3.226, 3.492, 23.32], [8.482, 10.494, 23.311], [5.893, 1.745, 22.219], [9.732, 10.497, 21.725], [3.228, 10.492, 23.317], [8.052, 7.315, 18.495], [1.729, 8.774, 18.119], [9.604, 1.623, 16.796], [4.185, 6.994, 19.734], [3.228, 6.992, 23.32], [5.894, 8.746, 22.219], [9.669, 10.691, 19.599], [5.551, 6.878, 18.243], [0.495, 5.258, 20.072], [9.709, 6.872, 19.573], [1.844, 5.892, 12.872], [0.43, 0.32, 16.106], [1.379, 7.105, 14.632], [7.722, 5.418, 10.566], [1.429, 9.01, 16.066], [9.628, 7.004, 14.518], [4.76, 6.857, 16.322], [5.488, 10.547, 18.031], [0.541, 6.92, 18.071], [7.953, 10.174, 18.644], [8.44, 2.001, 19.416], [3.199, 5.102, 11.975], [5.936, 5.326, 16.38], [4.894, 3.361, 14.842], [2.828, 3.482, 15.458], [3.135, 7.012, 17.606], [9.023, 4.283, 14.782], [6.995, 3.795, 15.503], [1.253, 2.068, 15.571], [3.591, 6.672, 14.936], [4.276, 6.525, 11.736], [1.213, 2.263, 10.645], [6.364, 6.085, 11.97], [9.17, 8.994, 13.288]]}, "notes_on_the_results": {"known_limit": "Where our DFT code holds a lanthanide's 4f shell in the core, it uses pslibrary's PAW files with an added f projector. That projector was set by agreement with VASP, so a repeat in VASP isn't wholly independent. "}, "run_times": ["melt and quench of 2 cells with the learned potential PET-MAD, 64 runs (168 atoms): 2,195 to 6,364 s each on 4 vCPUs (AMD EPYC, Intel Xeon).", "r²SCAN relaxation in our DFT code, 128 runs (168 atoms): 156 to 834 s each on 16 vCPUs (AMD EPYC, Intel Xeon).", "HSE06 single point in our DFT code, 4 runs (168 atoms): 662 to 961 s each on 16 vCPUs (AMD EPYC)."]}